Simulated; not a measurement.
{"series": "A free film of a compound in the phase cubic (Fm-3m) with (111) faces, 5 layers of cations thick, at its crystal's own lattice, bare", "what_changes": "the compound", "about": "These values are gathered from the members' own records, and the series may have further members that aren't given here. A pair of members is compared in the methods that have both. The methods disagree on it if two put it in opposite orders, each by more than any stated margin, and it's otherwise too close to tell if one is within that margin. Signs are counted likewise. A percentage is null where the mean size is within the margin. Agreement between methods doesn't show that they're right.", "quantities": [{"quantity": "the mean surface energy of its two faces, in J/m²", "methods_and_checks": ["Single points, in VASP unless another code is named, on r²SCAN+rVV10 structures that the learned potential PET-MAD searched, at 0 K with static nuclei. One-shot HSE06 is HSE06's energy and levels on r²SCAN+rVV10's orbitals, without self-consistency. r²SCAN+rVV10's bare surface energies, as means over Wulff shapes, against 17 measured on oxides, nearly all by calorimetry on powders: 28% off on average (our mark is 25%), and 7 are too large in size; the changes between them are 79% off (mark 50%), and 37 of 49 go the right way. This missed our marks. The measurements disagree too: monoclinic ZrO2 has 3.45 J/m² by its heat of solution (Radha et al., 2009), and 1.93 by that of adsorbing water (Drazin and Castro, 2015). r²SCAN+rVV10's shifts of the outer atoms, against 18 from diffraction on TiO2, Al2O3, MgO and ZnO: 64% off on average (our mark is 40%), and 12 are too large in size; 16 of 18 have the right sign. This missed our marks. A search with twice the effort, from another seed, found a lower form, by over 0.02 J/m², in 0 of 40 bare films that keep their phase. The largest gain was 0.00 J/m², or 0% of their mean surface energy. The records give the forms so found, but a film with no such start may have missed as much."], "members": [{"member": "HfO2", "note": "It keeps its phase only while its symmetry is held.", "r²SCAN+rVV10": 1.345, "r²SCAN": 1.089, "PBEsol": 1.042, "LDA": 1.3, "one-shot HSE06": 0.981}, {"member": "ZrO2", "note": "It keeps its phase only while its symmetry is held.", "r²SCAN+rVV10": 1.273, "r²SCAN": 1.038, "PBEsol": 1.021, "LDA": 1.263, "one-shot HSE06": 0.966}], "agreement": {"margin": 0.02, "all methods": {"on_each_member's_sign": {"agree": 2, "disagree": 0}, "on_each_pair's_order": {"agree": 0, "disagree": 0, "too_close_to_tell": 1}}, "r²SCAN against r²SCAN+rVV10": {"on_each_member's_sign": {"agree": 2, "disagree": 0}, "on_each_pair's_order": {"agree": 1, "disagree": 0}, "mean_difference": -0.245, "mean_absolute_difference_as_percent_of_the_mean_size": 18.8, "mean_absolute_difference_in_changes_between_members_as_percent_of_their_mean_size": 29.2}, "PBEsol against r²SCAN+rVV10": {"on_each_member's_sign": {"agree": 2, "disagree": 0}, "on_each_pair's_order": {"agree": 1, "disagree": 0}, "mean_difference": -0.277, "mean_absolute_difference_as_percent_of_the_mean_size": 21.2, "mean_absolute_difference_in_changes_between_members_as_percent_of_their_mean_size": 70.8}, "LDA against r²SCAN+rVV10": {"on_each_member's_sign": {"agree": 2, "disagree": 0}, "on_each_pair's_order": {"agree": 1, "disagree": 0}, "mean_difference": -0.0275, "mean_absolute_difference_as_percent_of_the_mean_size": 2.1, "mean_absolute_difference_in_changes_between_members_as_percent_of_their_mean_size": 48.6}, "one-shot HSE06 against r²SCAN+rVV10": {"on_each_member's_sign": {"agree": 2, "disagree": 0}, "on_each_pair's_order": {"agree": 0, "disagree": 0, "too_close_to_tell": 1}, "mean_difference": -0.335, "mean_absolute_difference_as_percent_of_the_mean_size": 25.6, "mean_absolute_difference_in_changes_between_members_as_percent_of_their_mean_size": 79.2}}}, {"quantity": "the film's energy over the compound's usual crystal, in meV per cation", "methods_and_checks": ["Single points, in VASP unless another code is named, on r²SCAN+rVV10 structures that the learned potential PET-MAD searched, at 0 K with static nuclei. One-shot HSE06 is HSE06's energy and levels on r²SCAN+rVV10's orbitals, without self-consistency. r²SCAN+rVV10's bare surface energies, as means over Wulff shapes, against 17 measured on oxides, nearly all by calorimetry on powders: 28% off on average (our mark is 25%), and 7 are too large in size; the changes between them are 79% off (mark 50%), and 37 of 49 go the right way. This missed our marks. The measurements disagree too: monoclinic ZrO2 has 3.45 J/m² by its heat of solution (Radha et al., 2009), and 1.93 by that of adsorbing water (Drazin and Castro, 2015). r²SCAN+rVV10's shifts of the outer atoms, against 18 from diffraction on TiO2, Al2O3, MgO and ZnO: 64% off on average (our mark is 40%), and 12 are too large in size; 16 of 18 have the right sign. This missed our marks. A search with twice the effort, from another seed, found a lower form, by over 0.02 J/m², in 0 of 40 bare films that keep their phase. The largest gain was 0.00 J/m², or 0% of their mean surface energy. The records give the forms so found, but a film with no such start may have missed as much."], "members": [{"member": "HfO2", "note": "It keeps its phase only while its symmetry is held.", "r²SCAN+rVV10": 572.4, "r²SCAN": 532.2, "PBEsol": 489.6, "LDA": 522.9, "one-shot HSE06": 507.4}, {"member": "ZrO2", "note": "It keeps its phase only while its symmetry is held.", "r²SCAN+rVV10": 493.2, "r²SCAN": 457.0, "PBEsol": 428.0, "LDA": 447.2, "one-shot HSE06": 444.0}], "agreement": {"margin": 3.0, "all methods": {"on_each_member's_sign": {"agree": 2, "disagree": 0}, "on_each_pair's_order": {"agree": 1, "disagree": 0}}, "r²SCAN against r²SCAN+rVV10": {"on_each_member's_sign": {"agree": 2, "disagree": 0}, "on_each_pair's_order": {"agree": 1, "disagree": 0}, "mean_difference": -38.2, "mean_absolute_difference_as_percent_of_the_mean_size": 7.2, "mean_absolute_difference_in_changes_between_members_as_percent_of_their_mean_size": 5.1}, "PBEsol against r²SCAN+rVV10": {"on_each_member's_sign": {"agree": 2, "disagree": 0}, "on_each_pair's_order": {"agree": 1, "disagree": 0}, "mean_difference": -74.0, "mean_absolute_difference_as_percent_of_the_mean_size": 13.9, "mean_absolute_difference_in_changes_between_members_as_percent_of_their_mean_size": 22.2}, "LDA against r²SCAN+rVV10": {"on_each_member's_sign": {"agree": 2, "disagree": 0}, "on_each_pair's_order": {"agree": 1, "disagree": 0}, "mean_difference": -47.8, "mean_absolute_difference_as_percent_of_the_mean_size": 9.0, "mean_absolute_difference_in_changes_between_members_as_percent_of_their_mean_size": 4.4}, "one-shot HSE06 against r²SCAN+rVV10": {"on_each_member's_sign": {"agree": 2, "disagree": 0}, "on_each_pair's_order": {"agree": 1, "disagree": 0}, "mean_difference": -57.1, "mean_absolute_difference_as_percent_of_the_mean_size": 10.7, "mean_absolute_difference_in_changes_between_members_as_percent_of_their_mean_size": 19.9}}}, {"quantity": "the film's gap, in eV", "methods_and_checks": ["Single points, in VASP unless another code is named, on r²SCAN+rVV10 structures that the learned potential PET-MAD searched, at 0 K with static nuclei. One-shot HSE06 is HSE06's energy and levels on r²SCAN+rVV10's orbitals, without self-consistency. The crystals' ionisation energies in HSE06, one-shot or self-consistent, against 9 from photoemission on oxides and GaN: 7% off on average (our mark is 10%), and 3 are too large in size; the changes between them are 71% off (mark 50%), and 24 of 27 go the right way. This missed our marks. A search with twice the effort, from another seed, found a lower form, by over 0.02 J/m², in 0 of 40 bare films that keep their phase. The largest gain was 0.00 J/m², or 0% of their mean surface energy. The records give the forms so found, but a film with no such start may have missed as much. One-shot gaps are wider than self-consistent ones by 10% in TiO2, 32% in CeO2, and within 5% of them in our other compounds that had both."], "members": [{"member": "HfO2", "note": "It keeps its phase only while its symmetry is held.", "r²SCAN+rVV10": 4.49, "one-shot HSE06": 5.67}, {"member": "ZrO2", "note": "It keeps its phase only while its symmetry is held.", "r²SCAN+rVV10": 4.04, "one-shot HSE06": 5.25}], "agreement": {"margin": 0.05, "one-shot HSE06 against r²SCAN+rVV10": {"on_each_member's_sign": {"agree": 2, "disagree": 0}, "on_each_pair's_order": {"agree": 1, "disagree": 0}, "mean_difference": 1.19, "mean_absolute_difference_as_percent_of_the_mean_size": 28.0, "mean_absolute_difference_in_changes_between_members_as_percent_of_their_mean_size": 6.7}}}, {"quantity": "the crystal's ionisation energy through the film's faces, as their mean, in eV", "methods_and_checks": ["Single points, in VASP unless another code is named, on r²SCAN+rVV10 structures that the learned potential PET-MAD searched, at 0 K with static nuclei. One-shot HSE06 is HSE06's energy and levels on r²SCAN+rVV10's orbitals, without self-consistency. The crystals' ionisation energies in HSE06, one-shot or self-consistent, against 9 from photoemission on oxides and GaN: 7% off on average (our mark is 10%), and 3 are too large in size; the changes between them are 71% off (mark 50%), and 24 of 27 go the right way. This missed our marks. A search with twice the effort, from another seed, found a lower form, by over 0.02 J/m², in 0 of 40 bare films that keep their phase. The largest gain was 0.00 J/m², or 0% of their mean surface energy. The records give the forms so found, but a film with no such start may have missed as much. One-shot gaps are wider than self-consistent ones by 10% in TiO2, 32% in CeO2, and within 5% of them in our other compounds that had both."], "members": [{"member": "HfO2", "note": "It keeps its phase only while its symmetry is held.", "r²SCAN+rVV10": 7.2, "one-shot HSE06": 7.9}, {"member": "ZrO2", "note": "It keeps its phase only while its symmetry is held.", "r²SCAN+rVV10": 7.19, "one-shot HSE06": 7.88}], "agreement": {"margin": 0.05, "one-shot HSE06 against r²SCAN+rVV10": {"on_each_member's_sign": {"agree": 2, "disagree": 0}, "on_each_pair's_order": {"agree": 0, "disagree": 0, "too_close_to_tell": 1}, "mean_difference": 0.695, "mean_absolute_difference_as_percent_of_the_mean_size": 9.7, "mean_absolute_difference_in_changes_between_members_as_percent_of_their_mean_size": null}}}, {"quantity": "the mean surface stress, in N/m", "methods_and_checks": ["Single points, in VASP unless another code is named, on r²SCAN+rVV10 structures that the learned potential PET-MAD searched, at 0 K with static nuclei. One-shot HSE06 is HSE06's energy and levels on r²SCAN+rVV10's orbitals, without self-consistency. It hasn't been checked against measurements. A search with twice the effort, from another seed, found a lower form, by over 0.02 J/m², in 0 of 40 bare films that keep their phase. The largest gain was 0.00 J/m², or 0% of their mean surface energy. The records give the forms so found, but a film with no such start may have missed as much."], "members": [{"member": "HfO2", "note": "It keeps its phase only while its symmetry is held.", "r²SCAN+rVV10": 6.2}, {"member": "ZrO2", "note": "It keeps its phase only while its symmetry is held.", "r²SCAN+rVV10": 5.4}]}]}